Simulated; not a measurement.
{"formula": "SrLaPS", "space_group": "R3m", "property": "refractive index and optical absorption", "method": {"name": "r²SCAN+rVV10 by independent particles, moved to HSE06's gap, without excitons, local fields, phonons or spin–orbit coupling", "program": "dft", "known_error": "In our tests on 54 crystals with direct gaps over 1.2 eV, it missed the refractive index measured below the gap by 3% on average, while Abbe numbers were about a quarter too high, and absorption near the edge was often only half the measured."}, "notes": ["r²SCAN+rVV10 misplaces the f levels of La, so the transitions from or to them are unreliable.", "The onsets share the error of HSE06's gap. In our tests on 150 semiconductors to which it gave 1 to 4 eV, HSE06 missed the measured gap by 0.3 eV on average, and was up to about 1 eV too narrow in ionic ones.", "Coordinates of k are in the reciprocal axes of the conventional cell.", "The remaining notes are on the crystal's structure and ground state.", "The gap in r²SCAN+rVV10 is typically 20 to 30% too narrow, by our tests."], "values": {"refractive_index_at_long_wavelengths": 2.68, "electronic_permittivity": 7.2, "refractive_index_at_589_nm": 3.26, "refractive_index_at_589_nm_by_polarisation": {"across c": 3.24, "along c": 3.29}, "birefringence_at_long_wavelengths": 0.108, "birefringence_at_589_nm": 0.055, "abbe_number": null, "onset_of_direct_absorption_at_1_per_μm_eV": 1.76, "onset_above_band_gap_eV": 0.25, "onset_of_direct_absorption_at_10_per_μm_eV": 2.08, "direct_absorption_at_589_nm_per_μm": 11, "efficiency_of_an_ideal_solar_cell_0.5_μm_thick_by_direct_absorption_percent": 22.8}, "structure": {"cell": {"a": 4.286, "c": 20.951}, "sites": [["Sr", "3a", 0, 0, 0], ["La", "3a", 0, 0, 0.4956], ["P", "3a", 0, 0, 0.7546], ["S", "3a", 0, 0, 0.2467]], "relaxed_in": "r²SCAN+rVV10", "starting_structure": "a calculated one from the Alexandria database"}, "ground_state": {"method": "r²SCAN+rVV10", "program": "dft", "energy_above_hull_meV_per_atom": 67, "magnetic_order": "none"}, "notes_on_the_results": {"notes": ["Every transition is moved up by 0.41 eV, which makes the least direct gap 1.76 eV, as in HSE06. The band gap in HSE06 is 1.51 eV, and without phonons nothing is absorbed between the two.", "The transition across r²SCAN+rVV10's least direct gap, at the zone-boundary point k = (0, 0.5, 1), is weak: its Kane energy 2|p|²/m is 0.90 eV, as a mean over polarisations (1.4 across c and 0.00 along c). The first transition at that point whose mean Kane energy is 1 eV or more lies 0.27 eV higher.", "Some polarisation reaches 1 per μm at 1.76 eV, and at 1.96 eV all of them do, a spread of 0.20 eV. By axis, it is first reached at 1.76 eV across c and 1.96 eV along c.", "Up to 9 eV, the mean ε₂, smoothed, has peaks of 6.1 at 3.2 eV, 7.3 at 4.4 eV, 8.7 at 6.0 eV and 7.2 at 7.3 eV.", "Light of 589 nm lies above the direct gap, so the index there is the real part of a complex one, which we haven't tested and which can change fast with the wavelength. The mean index doesn't rise from 656 nm to 486, where it is 3.22 and 3.02, so it has no Abbe number.", "Sunlight (AM1.5G) offers 28.6 mA/cm² above the band gap of 1.51 eV, of which a film 500 nm thick on a mirror, with no reflection at its front, absorbs 20.5 by direct transitions. With only the radiative loss of a perfect absorber with that gap, a film's efficiency would be 22.8%."]}, "run_times": {"this_property": ["HSE06 single point with band energies (4 atoms, 196 k-points, bands at 2 k-points): 21 s on 16 vCPUs (AMD EPYC).", "r²SCAN+rVV10 single point with independent-particle optics, 2 runs (4 atoms, 196 k-points): 14 s (1 k-point for the optics, 24 empty bands) and 3.3 min (38 empty bands) on 4 vCPUs (AMD EPYC).", "Together these used 20 vCPU-minutes."]}}